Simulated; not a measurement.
{"material": "amorphous Zr₀.₈Y₀.₂O₁.₉ on Ge", "family": "amorphous insulators on silicon, germanium and other cubic channels", "design": {"channel": "Ge", "host": "Zr", "guest": "Y", "share": 0.2, "nitrogen": 0}, "what": "one cell of amorphous Zr₀.₈Y₀.₂O₁.₉", "formula": "Y6Zr24O57", "method": "Quenched from the melt with the learned potential PET-MAD, which also gave the vibrations, and relaxed with its cell in r²SCAN (our DFT code). The gap with vibrations is from one snapshot, so its difference from the gap at rest is noisy. A gap is at Γ. It passes over one filled level for every 20 anions, and up to as many empty ones that are spread over fewer than ten atoms. The optical permittivity is from r²SCAN in VASP.", "check_against_measurements": {"summary": "This method failed its check, against internal photoemission from one group on 12 channels and photoemission from seven groups on silicon. Between channels, a change in the insulator's conduction edge over the channel's valence edge was 0.68 eV off (root mean square), where 0.5 was allowed and predicting no change gives 0.70. A change of insulator was 0.69 eV off for electrons, against 0.64, and 0.87 for holes, against 0.92. Without silica, both were about twice as far off as predicting no change. Against internal photoemission, the conduction edges of insulators other than silica lay 0.5 eV too low on silicon, on average, and 0.5 eV too high on germanium. Barriers for holes were 0.7 eV too high on average, and Al₂O₃'s and HfO₂'s on silicon 0.9 to 2.3 eV too high. Nine of the alloy channels weren't compared, SiGe among them. The channel's gap, which the barrier for electrons subtracts, is unchecked, as are the density, the permittivity and the bonds.", "properties": {}}, "caveats": ["By our own rule, a cell is partly crystallised if its cations' strongest Bragg peak is over half a perfect crystal's. Glassy ones have 0.15 to 0.4 of it, and some lie between.", "The hybrid's gaps of these glasses can miss those of real films by about 2 eV either way. Silica's is 9.9 eV against a measured 8.9 (Afanas'ev and Stesmans, 2000)."], "quench_ps": 14.4, "partly_crystallised": false, "density_g_cm3": 5.414, "optical_permittivity_zz": 4.501, "gap_ev": {"r2scan": 4.149, "hse06": 5.237, "dielectric_dependent_pbe0": 5.738, "dielectric_dependent_pbe0_with_vibrations": 5.527}, "cations": {"Y": {"anions_around": 7.667, "median_bond_angstrom": 2.366}, "Zr": {"anions_around": 6.708, "median_bond_angstrom": 2.14}}, "largest_force_left_ev_angstrom": 0.03, "structure_from_learned_potential": {"lattice_angstrom": [[10.414, 0.0, 0.0], [0.0, 10.414, 0.0], [0.0, 0.0, 10.414]], "sites_fractional": [["O", 0.6274, 0.3409, 0.8622], ["Y", 0.3908, 0.7671, 0.877], ["O", 0.7222, 0.9786, 0.7925], ["O", 0.3947, 0.6205, 0.0239], ["Zr", 0.7235, 0.7479, 0.1234], ["O", 0.9685, 0.1484, 0.4869], ["O", 0.7652, 0.8421, 0.5871], ["O", 0.2813, 0.5769, 0.5432], ["Zr", 0.7129, 0.7591, 0.7555], ["O", 0.5695, 0.5963, 0.449], ["Zr", 0.9475, 0.5953, 0.2783], ["Zr", 0.2778, 0.0664, 0.9354], ["O", 0.8974, 0.1697, 0.7389], ["O", 0.6856, 0.1385, 0.9877], ["Zr", 0.8737, 0.2855, 0.3658], ["Zr", 0.8565, 0.0578, 0.9126], ["O", 0.3884, 0.8156, 0.4486], ["Y", 0.079, 0.5033, 0.582], ["O", 0.5896, 0.8643, 0.246], ["O", 0.3118, 0.1412, 0.3315], ["O", 0.2017, 0.0083, 0.762], ["O", 0.9329, 0.485, 0.7339], ["Y", 0.3057, 0.353, 0.7914], ["O", 0.7652, 0.2149, 0.2176], ["O", 0.1194, 0.7075, 0.9485], ["Zr", 0.6164, 0.4807, 0.2993], ["Zr", 0.0875, 0.1442, 0.6677], ["O", 0.7424, 0.0275, 0.4037], ["O", 0.1543, 0.2116, 0.8702], ["O", 0.2027, 0.1257, 0.107], ["O", 0.139, 0.4673, 0.8946], ["Zr", 0.2256, 0.566, 0.0869], ["Zr", 0.0934, 0.8608, 0.1118], ["O", 0.1667, 0.3156, 0.6296], ["Zr", 0.1195, 0.0823, 0.3344], ["O", 0.0389, 0.2437, 0.2526], ["O", 0.5168, 0.779, 0.6702], ["Zr", 0.9675, 0.5666, 0.9184], ["O", 0.0568, 0.6672, 0.4403], ["O", 0.2727, 0.8876, 0.017], ["O", 0.7992, 0.4447, 0.2365], ["O", 0.2668, 0.3784, 0.0816], ["O", 0.9964, 0.972, 0.233], ["Zr", 0.5652, 0.5299, 0.9548], ["O", 0.4991, 0.3316, 0.3493], ["O", 0.0246, 0.9577, 0.9435], ["O", 0.3115, 0.565, 0.2685], ["O", 0.1177, 0.6916, 0.2083], ["Zr", 0.6967, 0.0369, 0.208], ["O", 0.7831, 0.6971, 0.3133], ["Zr", 0.3527, 0.9554, 0.6247], ["Zr", 0.2411, 0.6969, 0.3796], ["O", 0.51, 0.0798, 0.1803], ["O", 0.6196, 0.729, 0.9344], ["O", 0.227, 0.8991, 0.2766], ["O", 0.6598, 0.1706, 0.6506], ["O", 0.7173, 0.3371, 0.4792], ["O", 0.9674, 0.4436, 0.4173], ["Y", 0.6271, 0.801, 0.4419], ["Zr", 0.405, 0.9715, 0.3098], ["O", 0.7825, 0.9322, 0.0701], ["O", 0.4128, 0.2091, 0.936], ["Zr", 0.8104, 0.0338, 0.5926], ["Zr", 0.0938, 0.2896, 0.0553], ["Y", 0.7514, 0.3859, 0.6941], ["Zr", 0.5204, 0.2325, 0.5191], ["O", 0.4057, 0.1563, 0.6759], ["Zr", 0.4614, 0.5853, 0.6142], ["O", 0.9148, 0.2349, 0.9893], ["O", 0.4219, 0.5459, 0.8067], ["O", 0.1971, 0.0292, 0.524], ["Zr", 0.5639, 0.1325, 0.8248], ["O", 0.7778, 0.5027, 0.9671], ["Zr", 0.0786, 0.8405, 0.7885], ["O", 0.5987, 0.6054, 0.1517], ["O", 0.9051, 0.7335, 0.8092], ["O", 0.6645, 0.5779, 0.7144], ["O", 0.4784, 0.3875, 0.6227], ["Y", 0.4022, 0.2591, 0.1743], ["Zr", 0.7473, 0.3236, 0.049], ["O", 0.2518, 0.7865, 0.7111], ["O", 0.4432, 0.9726, 0.834], ["O", 0.4905, 0.0262, 0.4824], ["O", 0.0255, 0.4774, 0.1109], ["O", 0.9777, 0.9533, 0.6687], ["O", 0.5666, 0.3826, 0.1056], ["O", 0.9062, 0.7, 0.0921]]}, "structure_after_r2scan": {"lattice_angstrom": [[10.379, -0.007, -0.024], [-0.007, 10.692, -0.143], [-0.024, -0.143, 10.048]], "sites_fractional": [["O", 0.627, 0.3335, 0.8671], ["Y", 0.3979, 0.7698, 0.8769], ["O", 0.7076, 0.9825, 0.7867], ["O", 0.3986, 0.6433, 0.0412], ["Zr", 0.7307, 0.753, 0.1301], ["O", 0.9562, 0.1498, 0.4871], ["O", 0.7613, 0.8448, 0.5812], ["O", 0.2941, 0.5593, 0.5556], ["Zr", 0.7133, 0.7574, 0.7497], ["O", 0.5536, 0.5982, 0.4386], ["Zr", 0.9559, 0.5977, 0.286], ["Zr", 0.2771, 0.0667, 0.9351], ["O", 0.8788, 0.1838, 0.7371], ["O", 0.6881, 0.1366, 0.9867], ["Zr", 0.8825, 0.2973, 0.3673], ["Zr", 0.8608, 0.0523, 0.9024], ["O", 0.3763, 0.8093, 0.4281], ["Y", 0.087, 0.5019, 0.6039], ["O", 0.5882, 0.8702, 0.2383], ["O", 0.3297, 0.1506, 0.3592], ["O", 0.1893, 0.0064, 0.7621], ["O", 0.9236, 0.4744, 0.7354], ["Y", 0.3052, 0.353, 0.7991], ["O", 0.7581, 0.222, 0.225], ["O", 0.1191, 0.7134, 0.951], ["Zr", 0.6309, 0.47, 0.3098], ["Zr", 0.0774, 0.1486, 0.67], ["O", 0.7337, 0.0264, 0.3965], ["O", 0.1473, 0.2116, 0.871], ["O", 0.2165, 0.1431, 0.1174], ["O", 0.1484, 0.4998, 0.845], ["Zr", 0.2319, 0.5644, 0.0735], ["Zr", 0.0938, 0.8548, 0.1207], ["O", 0.1605, 0.3096, 0.6262], ["Zr", 0.1206, 0.0859, 0.3332], ["O", 0.0473, 0.2509, 0.256], ["O", 0.5194, 0.7634, 0.6693], ["Zr", 0.9674, 0.568, 0.9103], ["O", 0.0747, 0.6625, 0.453], ["O", 0.2723, 0.8943, 0.0108], ["O", 0.8163, 0.4454, 0.2284], ["O", 0.2718, 0.3799, 0.0343], ["O", 0.993, 0.9776, 0.237], ["Zr", 0.5726, 0.535, 0.9687], ["O", 0.5046, 0.3328, 0.3578], ["O", 0.0257, 0.9561, 0.9567], ["O", 0.2999, 0.5159, 0.2604], ["O", 0.1386, 0.6891, 0.2152], ["Zr", 0.6935, 0.0449, 0.1984], ["O", 0.7927, 0.6975, 0.3251], ["Zr", 0.3358, 0.9496, 0.6228], ["Zr", 0.2597, 0.6572, 0.3882], ["O", 0.5051, 0.0892, 0.1795], ["O", 0.6279, 0.7296, 0.9375], ["O", 0.2253, 0.9287, 0.2619], ["O", 0.6421, 0.17, 0.6306], ["O", 0.7347, 0.3773, 0.4715], ["O", 0.9862, 0.449, 0.4157], ["Y", 0.6125, 0.7972, 0.441], ["Zr", 0.4065, 0.9719, 0.3008], ["O", 0.7825, 0.9313, 0.0631], ["O", 0.416, 0.2008, 0.9396], ["Zr", 0.7952, 0.0372, 0.5877], ["Zr", 0.0929, 0.2878, 0.061], ["Y", 0.7465, 0.3758, 0.6923], ["Zr", 0.4767, 0.2143, 0.5122], ["O", 0.3789, 0.1536, 0.675], ["Zr", 0.48, 0.5633, 0.6235], ["O", 0.9174, 0.2251, 0.9982], ["O", 0.4292, 0.5443, 0.8219], ["O", 0.1781, 0.0274, 0.5228], ["Zr", 0.5632, 0.1309, 0.8215], ["O", 0.7791, 0.5, 0.9655], ["Zr", 0.0772, 0.8408, 0.7953], ["O", 0.6131, 0.6079, 0.1613], ["O", 0.9085, 0.7276, 0.7987], ["O", 0.6718, 0.5749, 0.7096], ["O", 0.4801, 0.3737, 0.6316], ["Y", 0.3962, 0.2728, 0.178], ["Zr", 0.7493, 0.3213, 0.045], ["O", 0.2492, 0.7901, 0.7076], ["O", 0.4369, 0.9725, 0.8214], ["O", 0.4854, 0.0064, 0.4891], ["O", 0.0365, 0.4778, 0.0913], ["O", 0.9536, 0.97, 0.7075], ["O", 0.5701, 0.3882, 0.1139], ["O", 0.9161, 0.7046, 0.1]]}, "run_times": ["r²SCAN and HSE06 on the channel's crystal in our DFT code (8 atoms): 44 s on 16 vCPUs (Intel Xeon).", "melt, quench and vibrations of the glass with PET-MAD, 6 runs (87 atoms): 726 to 2,023 s each on 4 vCPUs (AMD EPYC, Intel Xeon).", "r²SCAN relaxation of the glass in our DFT code, 6 runs (87 atoms): 100 to 357 s each on 16 vCPUs (AMD EPYC, Intel Xeon).", "levels of the glass in our DFT code, once with HSE06 and twice with dielectric-dependent PBE0, 6 runs (87 atoms): 132 to 382 s each on 16 vCPUs (AMD EPYC).", "melt and quench of the insulator on the channel with PET-MAD, 10 runs (220 atoms): 505 to 1,311 s each on 16 vCPUs (AMD EPYC, Intel Xeon).", "r²SCAN relaxation of the stack in our DFT code, 10 runs (220 atoms): 168 to 825 s each on 16 vCPUs (AMD EPYC, Intel Xeon)."]}